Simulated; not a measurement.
{"formula": "BaAgP3O9", "space_group": "P2_12_12_1", "property": "point defect", "of": {"defect": "interstitial Ba"}, "method": {"name": "HSE06 supercell at one k-point, with the atoms held where r²SCAN left them after a search in PBEsol, and corrected for its size", "program": "VASP 6.6.1, with our DFT code for the band gap and the permittivities, and pydefect 0.10.1 for the correction", "known_error": "This sort of defect wasn't checked systematically, but donors' levels deeper than 0.1 eV were 0.3 eV from measured ones on average, and anion vacancies' 0.5 eV."}, "notes": ["Charges from +2 to 0 were calculated, in a supercell of 112 atoms whose images lie 11.8 Å apart. There, at one mean-value k-point, away from Γ, VASP relaxed seven defect structures with PBEsol, and then, with r²SCAN, the best at each charge that the defect held. A relaxation stops, often at its first step in the second functional, once it is predicted to gain under 4 meV more in the first or 8 meV in the second, and that gain is counted. One that runs out of steps may have up to 50 meV left. The size correction (after Kumagai and Oba) uses a static permittivity of 6.3 to 7.2 by axis.", "The remaining notes are on the crystal's structure and ground state.", "r²SCAN puts Cu's and Ag's filled d levels too high, so such a compound's gap is typically 0.8 to 1.5 eV too narrow, and can close."], "caution": "Some of these results are doubtful; see the notes after them.", "structure": {"cell": {"a": 5.91, "b": 11.113, "c": 12.358}, "sites": [["Ag", "4a", 0.1029, 0.0166, 0.3665], ["Ba", "4a", 0.0958, 0.3904, 0.4187], ["P", "4a", 0.0896, 0.2956, 0.6854], ["P", "4a", 0.1055, 0.6537, 0.6432], ["P", "4a", 0.1113, 0.9138, 0.6317], ["O", "4a", -0.0075, 0.0627, 0.9308], ["O", "4a", 0.0139, 1.001, 0.5526], ["O", "4a", 0.0837, 0.1797, 0.763], ["O", "4a", 0.0766, 0.4021, 0.7732], ["O", "4a", 0.1062, 0.7815, 0.5806], ["O", "4a", 0.1154, 0.7979, 0.886], ["O", "4a", 0.1633, 0.0587, 0.1796], ["O", "4a", 0.1733, 0.3673, 0.1978], ["O", "4a", 0.1886, 0.6994, 0.1287]], "relaxed_in": "r²SCAN", "starting_structure": "a measured one from the Crystallography Open Database"}, "values": {"host_band_gap_eV": 5.13, "stable_charges": [2, 1, 0], "further_charges_may_be_stable": true, "transition_levels": [{"charges": "+2/+1", "above_valence_band_eV": 3.33, "below_conduction_band_eV": 1.8}, {"charges": "+1/0", "above_valence_band_eV": 3.73, "below_conduction_band_eV": 1.4}]}, "ground_state": {"method": "r²SCAN", "program": "our DFT code", "energy_above_hull_meV_per_atom": 0, "magnetic_order": "none"}, "notes_on_the_results": {"notes": ["VASP then ran HSE06 on three of the defect's structures and on the perfect cell, with the atoms held. Those are the states that were stable in r²SCAN or might become so, and the hybrid hasn't tested any other charge. The valence-band top is the perfect cell's highest level, moved by r²SCAN's step from its k-point to the true top, and the gap of 5.1 eV is HSE06's by our DFT code.", "As the Fermi level rises through the gap, the defect's charge goes from +2 to +1, then 0. (+2/+1) lies 3.33 eV above the valence-band top and 1.80 eV below the conduction-band bottom. (+1/0) lies 3.73 eV above the valence-band top and 1.40 eV below the conduction-band bottom. No negative state was found to be stable in the gap.", "Counting from the valence-band top, the study from r²SCAN's energies, in the same gap, has (+2/+1) at 3.20 eV; (+1/0) at 3.53 eV.", "At a charge of +2, it has 7 O at 2.58 to 3.04 Å, and one Ag atom has moved 3.5 Å away from it. At a charge of +1, with one unpaired electron and 65% of the atoms' spin on one Ag, it has 7 O at 2.60 to 3.08 Å, and one Ag atom has moved 3.5 Å away from it. At a charge of 0, it has 7 O at 2.61 to 3.11 Å, and one Ag atom has moved 3.6 Å away from it.", "No run was made at a negative charge, since the search stops where PBEsol shows no level of the defect's own for more electrons, so such a state isn't ruled out.", "Only its likeliest places were calculated, so a lower one may have been missed. At a charge of +2, +1 and 0 it has pushed one Ag so far that it may have taken that atom's site, and left that atom as the interstitial. The two may then cost less apart. Only the nearest neighbours are listed, so longer bonds may be left out.", "HSE06 often makes so wide a gap too narrow, by a few tenths of an eV or, in the widest, by over 2 eV, so levels may lie further from one edge or both than is given, and one just inside the true gap may be missed."]}, "run_times": {"this_property": ["Our DFT code, r²SCAN single point (56 atoms, 12 k-points): 60 s on 4 vCPUs (AMD EPYC).", "Our DFT code, HSE06 single point with band energies (56 atoms, 8 k-points, bands at 1 k-point): 4.8 min on 32 vCPUs (AMD EPYC).", "Our DFT code, r²SCAN single point with band energies (56 atoms, 45 k-points, bands at 4 k-points): 41 s on 16 vCPUs (AMD EPYC).", "Our DFT code, r²SCAN DFPT Γ-point phonons, permittivity and Born charges with their ground state (56 atoms, 12 k-points, further k-points of its own for the field's response): 6.8 min on 16 vCPUs (AMD EPYC).", "pydefect, finite-size charge corrections, 9 runs: 2 to 4 s each on 4 vCPUs, summing to 24 s.", "Its runs, timed or not, include those on the perfect crystal, and the semilocal search for the defect's structures."]}}